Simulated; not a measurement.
{"formula": "Rb2K2BeAs2", "space_group": "R-3m", "property": "refractive index and optical absorption", "method": {"name": "r²SCAN+rVV10 by independent particles, moved to HSE06's gap, without excitons, local fields, phonons or spin–orbit coupling", "program": "dft", "known_error": "In our tests on 54 crystals with direct gaps over 1.2 eV, it missed the refractive index measured below the gap by 3% on average, while Abbe numbers were about a quarter too high, and absorption near the edge was often only half the measured."}, "notes": ["The onsets share the error of HSE06's gap. In our tests on 150 semiconductors to which it gave 1 to 4 eV, HSE06 missed the measured gap by 0.3 eV on average, and was up to about 1 eV too narrow in ionic ones.", "The remaining notes are on the crystal's structure and ground state.", "The gap in r²SCAN+rVV10 is typically 20 to 30% too narrow, by our tests."], "caution": "Some of these results are doubtful; see the notes after them.", "structure": {"cell": {"a": 5.701, "c": 26.713}, "sites": [["Rb", "6c", 0, 0, 0.2079], ["K", "6c", 0, 0, 0.373], ["Be", "3a", 0, 0, 0], ["As", "6c", 0, 0, 0.0774]], "relaxed_in": "r²SCAN+rVV10", "starting_structure": "a calculated one from the Open Quantum Materials Database"}, "values": {"refractive_index_at_long_wavelengths": 2.18, "electronic_permittivity": 4.77, "refractive_index_at_589_nm": 2.53, "refractive_index_at_589_nm_by_polarisation": {"across c": 2.34, "along c": 2.87}, "birefringence_at_long_wavelengths": 0.319, "birefringence_at_589_nm": 0.527, "abbe_number": null, "onset_of_direct_absorption_at_1_per_μm_eV": 2.32, "onset_above_band_gap_eV": 0.89, "onset_of_direct_absorption_at_10_per_μm_eV": 2.69, "direct_absorption_at_589_nm_per_μm": 0.45, "efficiency_of_an_ideal_solar_cell_0.5_μm_thick_by_direct_absorption_percent": 12.5}, "ground_state": {"method": "r²SCAN+rVV10", "program": "dft", "energy_above_hull_meV_per_atom": 2, "magnetic_order": "none"}, "notes_on_the_results": {"notes": ["Every transition is moved up by 0.32 eV, which makes the least direct gap 1.51 eV, as in HSE06. The band gap in HSE06 is 1.43 eV, and without phonons nothing is absorbed between the two.", "The transition across r²SCAN+rVV10's least direct gap, at Γ, is forbidden or nearly so: its Kane energy 2|p|²/m is under 0.01 eV. The first transition at that point whose mean Kane energy is 1 eV or more lies 0.85 eV higher.", "Direct absorption that is under 1 per μm, but can still matter in a thick piece, begins at the least direct gap of 1.51 eV.", "The polarisations' onsets lie close together: their spread, from where one reaches 1 per μm to where all do, is 0.03 eV.", "Up to 9 eV, the mean ε₂, smoothed by 0.1 eV, has peaks of 5.7 at 2.9 eV, 9.4 at 3.7 eV, 4.8 at 6.0 eV and 1.9 at 7.9 eV.", "Light of 589 nm lies above the direct gap, so the index there is the real part of a complex one, which we haven't tested and which can change fast with the wavelength. The mean index rises by 0.4729 from 656 to 486 nm, for an Abbe number of 3.2, which doesn't count, since the crystal absorbs at or near those wavelengths.", "Sunlight (AM1.5G) offers 31.5 mA/cm² above the band gap of 1.43 eV, of which a film 500 nm thick on a mirror, with no reflection at its front, absorbs 12.3 by direct transitions. With only the radiative loss of a perfect absorber with that gap, a film's efficiency would be 12.5%."]}, "run_times": {"this_property": ["HSE06 single point with band energies (7 atoms, 64 k-points, bands at 2 k-points): 15 s on 16 vCPUs (Intel Xeon).", "r²SCAN+rVV10 single point with independent-particle optics (7 atoms, 108 k-points, 78 bands, k·p interpolation between the k-points): 36 s on 4 vCPUs (Intel Xeon).", "r²SCAN+rVV10 single point with independent-particle optics (7 atoms, 108 k-points, 1 k-point for the optics, 13 empty bands): 21 s on 4 vCPUs (Intel Xeon).", "Together these used 7.8 vCPU-minutes."]}}